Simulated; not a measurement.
{"material": "amorphous SiO₂/largely crystalline HfO₂ with an oxide layer of 75% Pa and 25% Nb", "family": "dipole layers between amorphous silica and largely crystalline hafnia", "design": {"dopant": "Nb", "codopant": "Pa", "share": 75}, "added_cations_1e14_per_cm2": {"Nb": 1.81, "Pa": 5.44}, "method": "Learned potentials made this structure. NEP89 quenched the two films, and PET-MAD relaxed them, and then, with every mass set to 25 u, melted the middle of the stack at 5000 K, held it at 3200 K for 4.5 ps, cooled it to 1400 K in 9 ps and then to 100 K, and relaxed it. r²SCAN at 500 eV (PAW, Γ point, dipole correction) then relaxed it for up to 12 steps, towards 0.12 eV/Å. Atoms tagged 0 stayed where the potentials put them, and those tagged 2 moved as one body. The undoped stacks' and crystalline oxides' values were calculated beforehand in the DFT code, with the same PAW files. A threshold shift is the vacuum step of a blank, which is the same stack with a layer of HfO₂, less this stack's.", "check_against_measurements": "This method missed its check: for six elements, differences between mean shifts were 0.32 V off, where 0.25 was allowed and predicting no change gives 0.44. That supports a large change's direction, and not its size. The other quantities are unchecked. No measured shift was compared for Nb. No measured shift was compared for Pa.", "limits": "There is no silicon channel, gate metal or fixed charge, and the layer was put at the interface by hand. The potentials have no explicit long-range electrostatics. PET-MAD's energies favour large dipoles more than r²SCAN's do, so it probably exaggerates differences between layers. The slab's free faces can set its gap. The melt's height is fixed by an assumed volume for each oxide, which the added thickness mostly repeats.", "note": "This is one small glass. Its step scatters from glass to glass by 0.6 to 1.2 V, depending on the layer, so only the mean of many is a prediction. A state's shares are as the DFT code divides it among the atoms, and another division would give other shares.", "zero_of_the_shifts": "The blank only adds HfO₂ to HfO₂, which should shift nothing, yet its vacuum step lies 0.26 ± 0.05 V from that of the stack with no layer, for an unknown cause. So the zero of these shifts is unsure by about that much, and those from the blank were mostly more negative than the measured ones. This layer's mean shift is negative from the blank and positive from the stack with no layer, so the calculation doesn't show which way it moves a threshold.", "threshold_shift_of_all_cells_V": {"mean": -0.155, "standard_error": 0.06, "cells": 128, "mean_from_the_stack_with_no_layer": 0.11}, "r2SCAN": {"vacuum_step_hafnia_less_silica_eV": -1.127, "slab_gap_eV": 3.086, "highest_filled_state_shares": {"O": 0.95, "Si": 0.0, "Hf": 0.04, "Nb": 0.0, "Pa": 0.0}, "lowest_empty_state_shares": {"O": 0.13, "Si": 0.0, "Hf": 0.01, "Nb": 0.0, "Pa": 0.85}, "threshold_shift_V": 0.331, "largest_force_left_eV_per_angstrom": 0.099, "dopants": {"Nb": {"effective_coordination_number": 4.33, "oxygen_bond_angstrom": 1.917, "share_of_its_oxygens_on_Si": 0.5, "share_of_its_oxygens_on_Hf": 0.3}, "Pa": {"effective_coordination_number": 5.61, "oxygen_bond_angstrom": 2.173, "share_of_its_oxygens_on_Si": 0.27, "share_of_its_oxygens_on_Hf": 0.6}}, "Si_O_Si_bridges": 42, "oxygens_on_one_Si": 12, "O_O_bonds": 0}, "structure_from_the_learned_potentials": {"cell_angstrom": [10.5, 10.5, 30.0], "elements": "O Si O O Si O O O Si O O O Si Si O O Si O O Si Si Si O O O O O O O Si Si O O Si O Si Si O Si O O O O O O O Si O O Si O Si O Si O Si O O O Si O O O Si O O Si Si O O O O O O Hf O O Hf O Hf O Hf O O Hf O O O O O O Hf O O Hf Hf O O Hf O Hf O O O O O O Hf Hf Hf O Hf O Hf Hf O Hf O O O O Hf O O O Hf Hf O O Hf O O O Hf O O Hf O O O Hf O O O O Nb O O O O O O Nb Pa O O Pa O Pa O O O O Pa Pa Pa O O O O O O", "tags": "1110100111100111100000000110110111001101000010001111101001101001000010112221222212112121221121211111221121111122211211221122122112221211122212211111111111111111111111111111", "positions_angstrom": [[0.995, 9.641, 12.378], [9.934, 9.323, 12.09], [5.976, 6.167, 9.29], [5.727, 4.44, 7.5], [4.946, 8.589, 11.744], [9.86, 3.636, 6.1], [4.069, 10.345, 7.839], [7.711, 7.817, 10.711], [1.959, 2.611, 10.504], [6.98, 3.873, 9.902], [5.816, 7.627, 12.774], [3.89, 1.062, 5.497], [5.192, 7.603, 6.285], [4.218, 1.65, 13.828], [0.876, 6.374, 10.519], [3.234, 5.826, 9.325], [1.636, 5.603, 9.318], [2.062, 2.992, 5.849], [9.553, 6.292, 6.258], [6.739, 4.906, 8.658], [4.602, 10.347, 6.294], [10.162, 10.208, 6.726], [0.714, 2.523, 8.037], [4.682, 3.587, 5.412], [3.867, 2.398, 7.755], [4.233, 3.135, 14.45], [3.089, 1.591, 9.909], [0.279, 1.008, 5.929], [8.846, 2.159, 9.31], [8.515, 8.666, 9.585], [3.622, 2.554, 6.136], [1.258, 2.614, 18.413], [4.678, 1.598, 12.268], [3.271, 4.284, 15.057], [6.201, 0.14, 6.461], [4.479, 6.776, 9.128], [2.19, 8.778, 13.106], [0.638, 1.627, 10.433], [4.22, 1.172, 8.781], [2.017, 3.008, 12.055], [7.399, 4.626, 5.524], [4.439, 8.884, 5.587], [8.222, 4.952, 7.971], [5.248, 6.187, 5.49], [5.55, 1.166, 9.652], [1.017, 6.368, 7.966], [5.783, 4.693, 5.908], [9.318, 7.638, 8.594], [0.143, 5.307, 12.9], [0.634, 6.561, 12.086], [5.879, 9.886, 11.489], [5.81, 0.986, 11.261], [8.835, 9.7, 13.203], [8.778, 4.847, 6.425], [9.868, 7.629, 12.251], [7.301, 9.563, 6.964], [8.658, 9.953, 6.185], [1.622, 4.026, 9.7], [3.64, 9.149, 12.528], [10.303, 7.266, 7.35], [7.221, 1.728, 11.453], [10.142, 0.188, 8.28], [4.367, 7.405, 7.655], [8.053, 2.83, 10.572], [7.586, 9.566, 8.567], [0.325, 8.695, 6.696], [10.347, 1.604, 9.048], [0.586, 2.57, 6.421], [9.159, 3.398, 11.595], [6.732, 8.081, 6.562], [9.495, 9.591, 10.551], [4.471, 7.881, 10.358], [8.719, 9.418, 22.573], [5.22, 6.696, 22.772], [1.721, 8.17, 24.158], [1.9, 5.259, 18.878], [3.462, 1.774, 24.582], [10.467, 0.333, 23.052], [5.213, 4.166, 22.576], [10.467, 5.582, 23.059], [10.461, 6.482, 16.951], [5.222, 8.169, 24.163], [5.029, 7.768, 18.847], [3.032, 4.358, 16.671], [6.968, 0.332, 23.059], [6.942, 0.037, 20.968], [6.966, 1.771, 24.587], [7.561, 4.708, 18.418], [10.47, 9.465, 24.525], [1.718, 6.695, 22.77], [6.886, 2.774, 20.395], [8.686, 4.01, 20.173], [1.716, 1.446, 22.766], [8.714, 10.35, 18.986], [8.714, 2.918, 24.163], [1.774, 9.274, 20.404], [1.827, 7.736, 18.925], [2.118, 9.003, 14.704], [9.172, 0.173, 15.02], [4.972, 8.444, 15.651], [1.714, 2.917, 24.16], [6.973, 9.465, 24.535], [3.399, 0.224, 16.804], [6.953, 6.982, 17.008], [3.469, 7.026, 24.582], [7.637, 5.517, 12.472], [5.064, 5.26, 18.962], [3.468, 6.6, 19.406], [8.712, 9.005, 20.5], [10.423, 1.088, 19.114], [10.466, 1.771, 24.583], [3.468, 5.582, 23.057], [8.719, 6.696, 22.771], [5.23, 3.995, 20.497], [0.137, 6.604, 19.153], [8.717, 1.448, 22.77], [8.888, 7.72, 16.467], [10.497, 0.074, 20.929], [3.472, 9.468, 24.534], [10.471, 7.023, 24.586], [6.934, 8.018, 20.53], [6.737, 6.58, 19.031], [5.225, 9.416, 22.577], [5.218, 1.444, 22.773], [3.486, 10.475, 20.902], [8.721, 8.169, 24.16], [6.967, 5.581, 23.06], [7.049, 5.338, 20.85], [7.614, 9.64, 16.161], [3.467, 0.332, 23.056], [6.957, 4.214, 24.537], [1.724, 9.417, 22.573], [10.364, 5.334, 20.871], [5.214, 2.92, 24.162], [3.49, 5.281, 20.986], [8.713, 2.323, 18.512], [5.12, 9.218, 20.459], [8.708, 4.168, 22.579], [6.972, 7.022, 24.588], [1.714, 4.166, 22.576], [7.107, 1.136, 19.243], [10.46, 4.214, 24.533], [3.463, 4.217, 24.534], [6.214, 1.904, 17.516], [10.275, 2.642, 20.579], [1.961, 0.124, 15.697], [6.49, 4.706, 15.45], [10.219, 1.352, 13.654], [8.782, 7.514, 18.739], [9.645, 3.904, 15.717], [5.68, 10.237, 18.731], [9.98, 4.602, 18.606], [7.767, 7.203, 12.589], [1.731, 3.581, 20.338], [0.403, 1.04, 16.17], [1.926, 7.222, 12.766], [5.747, 6.606, 15.22], [3.653, 2.795, 20.225], [7.7, 3.371, 16.703], [2.706, 1.091, 14.239], [7.989, 1.754, 15.464], [1.696, 3.955, 14.694], [10.122, 9.12, 15.865], [0.104, 3.235, 13.19], [0.838, 4.31, 16.912], [5.621, 10.355, 16.51], [10.481, 8.041, 20.64], [5.281, 0.731, 14.637], [8.009, 7.241, 14.599], [3.888, 5.712, 14.621], [1.366, 10.343, 18.767], [3.476, 7.98, 20.846]]}, "structure_after_r2SCAN": {"cell_angstrom": [10.5, 10.5, 30.0], "elements": "O Si O O Si O O O Si O O O Si Si O O Si O O Si Si Si O O O O O O O Si Si O O Si O Si Si O Si O O O O O O O Si O O Si O Si O Si O Si O O O Si O O O Si O O Si Si O O O O O O Hf O O Hf O Hf O Hf O O Hf O O O O O O Hf O O Hf Hf O O Hf O Hf O O O O O O Hf Hf Hf O Hf O Hf Hf O Hf O O O O Hf O O O Hf Hf O O Hf O O O Hf O O Hf O O O Hf O O O O Nb O O O O O O Nb Pa O O Pa O Pa O O O O Pa Pa Pa O O O O O O", "tags": "1110100111100111100000000110110111001101000010001111101001101001000010112221222212112121221121211111221121111122211211221122122112221211122212211111111111111111111111111111", "positions_angstrom": [[1.097, 9.596, 12.386], [10.034, 9.334, 12.035], [5.986, 6.176, 9.282], [5.727, 4.44, 7.5], [4.99, 8.559, 11.721], [9.86, 3.636, 6.1], [4.069, 10.345, 7.839], [7.732, 7.824, 10.605], [1.978, 2.618, 10.458], [6.948, 3.841, 9.872], [5.937, 7.615, 12.692], [3.89, 1.062, 5.497], [5.192, 7.603, 6.285], [4.071, 1.594, 13.751], [1.082, 6.472, 10.507], [3.288, 5.746, 9.248], [1.686, 5.61, 9.285], [2.062, 2.992, 5.849], [9.553, 6.292, 6.258], [6.739, 4.906, 8.658], [4.602, 10.347, 6.294], [10.162, 10.208, 6.726], [0.714, 2.523, 8.037], [4.682, 3.587, 5.412], [3.867, 2.398, 7.755], [4.248, 3.144, 14.159], [3.048, 1.555, 9.86], [0.279, 1.008, 5.929], [8.824, 2.113, 9.316], [8.562, 8.713, 9.548], [3.622, 2.554, 6.136], [1.602, 2.635, 18.02], [4.497, 1.461, 12.171], [3.417, 4.406, 14.692], [6.201, 0.14, 6.461], [4.479, 6.776, 9.128], [2.259, 8.738, 13.178], [0.626, 1.668, 10.442], [4.22, 1.172, 8.781], [2.081, 3.015, 12.004], [7.399, 4.626, 5.524], [4.439, 8.884, 5.587], [8.222, 4.952, 7.971], [5.248, 6.187, 5.49], [5.544, 1.17, 9.643], [1.017, 6.368, 7.966], [5.783, 4.693, 5.908], [9.318, 7.638, 8.594], [0.052, 5.298, 12.698], [0.699, 6.577, 12.049], [5.898, 9.861, 11.439], [5.746, 0.96, 11.254], [8.956, 9.726, 13.143], [8.778, 4.847, 6.425], [9.936, 7.646, 12.113], [7.301, 9.563, 6.964], [8.658, 9.953, 6.185], [1.594, 4.041, 9.686], [3.701, 9.056, 12.558], [10.303, 7.266, 7.35], [7.133, 1.741, 11.477], [10.142, 0.188, 8.28], [4.367, 7.405, 7.655], [7.994, 2.792, 10.557], [7.586, 9.566, 8.567], [0.325, 8.695, 6.696], [10.347, 1.604, 9.048], [0.586, 2.57, 6.421], [9.101, 3.347, 11.582], [6.732, 8.081, 6.562], [9.554, 9.621, 10.513], [4.443, 7.856, 10.362], [9.014, 9.356, 22.122], [5.514, 6.633, 22.321], [2.015, 8.108, 23.707], [2.115, 5.235, 18.501], [3.756, 1.712, 24.131], [10.761, 0.271, 22.601], [5.507, 4.104, 22.124], [10.761, 5.52, 22.608], [10.713, 6.43, 16.566], [5.516, 8.107, 23.711], [5.304, 7.712, 18.453], [3.25, 4.566, 16.306], [7.262, 0.269, 22.608], [7.25, -0.038, 20.546], [7.26, 1.709, 24.136], [7.797, 4.63, 18.076], [10.764, 9.403, 24.074], [2.012, 6.633, 22.319], [7.178, 2.721, 20.057], [8.969, 3.942, 19.784], [2.011, 1.384, 22.315], [8.996, 10.332, 18.559], [9.008, 2.856, 23.712], [2.059, 9.251, 19.927], [2.1, 7.713, 18.476], [2.294, 8.986, 14.771], [9.341, 0.202, 14.912], [5.209, 8.392, 15.45], [2.008, 2.855, 23.708], [7.267, 9.403, 24.084], [3.715, 0.061, 16.645], [7.231, 6.872, 16.675], [3.764, 6.963, 24.131], [7.542, 5.444, 12.268], [5.326, 5.211, 18.552], [3.726, 6.549, 18.972], [8.988, 8.968, 20.053], [10.684, 1.107, 18.525], [10.76, 1.708, 24.132], [3.762, 5.52, 22.606], [9.013, 6.634, 22.32], [5.494, 3.906, 20.06], [0.408, 6.581, 18.77], [9.011, 1.386, 22.319], [9.104, 7.722, 16.153], [10.898, 0.045, 20.377], [3.766, 9.406, 24.082], [10.765, 6.961, 24.135], [7.22, 7.968, 20.13], [6.998, 6.514, 18.671], [5.519, 9.354, 22.126], [5.512, 1.382, 22.322], [3.751, 10.406, 20.411], [9.015, 8.107, 23.709], [7.261, 5.519, 22.609], [7.332, 5.287, 20.44], [7.858, 9.521, 15.926], [3.761, 0.27, 22.605], [7.252, 4.152, 24.085], [2.018, 9.354, 22.121], [10.674, 5.272, 20.454], [5.508, 2.857, 23.71], [3.75, 5.207, 20.534], [8.947, 2.312, 18.114], [5.4, 9.137, 20.035], [9.002, 4.106, 22.127], [7.266, 6.959, 24.136], [2.009, 4.104, 22.125], [7.39, 1.11, 18.881], [10.754, 4.151, 24.082], [3.757, 4.154, 24.082], [6.408, 1.947, 17.274], [10.577, 2.585, 20.112], [1.988, -0.06, 15.963], [6.534, 4.629, 15.214], [10.376, 1.355, 13.583], [9.053, 7.488, 18.362], [9.824, 3.783, 15.322], [5.988, 10.192, 18.362], [10.224, 4.572, 18.204], [7.867, 7.107, 12.386], [2.006, 3.574, 19.942], [0.386, 1.082, 16.246], [1.899, 7.18, 12.918], [5.922, 6.571, 14.953], [3.919, 2.73, 19.839], [7.84, 3.358, 16.353], [2.658, 1.075, 14.429], [7.966, 1.638, 15.218], [1.808, 4.16, 14.408], [10.424, 9.156, 15.71], [0.141, 3.235, 13.049], [1.054, 4.32, 16.548], [5.826, 10.347, 16.205], [10.774, 8.008, 20.227], [5.282, 0.756, 14.452], [8.223, 7.162, 14.338], [4.107, 5.762, 14.165], [1.598, 10.228, 18.063], [3.724, 7.912, 20.417]]}, "run_times": ["melt and quench of 2 cells with the learned potential PET-MAD, 64 runs (172 atoms): 2,257 to 5,533 s each on 4 vCPUs (AMD EPYC, Intel Xeon).", "r²SCAN relaxation, 128 runs (172 atoms): 308 to 2,374 s each on 16 vCPUs (AMD EPYC, Intel Xeon).", "HSE06 single point, 4 runs (172 atoms): 555 to 691 s each on 16 vCPUs (AMD EPYC)."]}